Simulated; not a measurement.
{"guest": "F", "face": "Pt(111)", "about": "F on the face and between the atoms under it. That bears on whether it gathers at the face of a growing film of Pt, or is buried in it.", "coverage": "1 F atom in the cell, or 2.1 on each nm²", "method": "Plane-wave PAW DFT in VASP 6.6.1, with its usual datasets at 450 eV. rev-vdW-DF2 made the structures, from the proposals of the learned potential PET-MAD. RPBE, BEEF-vdW and r²SCAN+rVV10 are single points on those, with all lengths scaled to each one's own lattice. The face is an ideal one, in a small cell with no other defect, and energies are electronic unless they say otherwise. The slab is Pt42, 11.4 Å thick with its lowest 14 atoms held, in a cell of 0.47 nm² by 24.9 Å. Its k-mesh is 3×3 for structures and 5×5 for energies, which are extrapolated from a Gaussian smearing of 0.2 eV, and have a dipole correction. The slab's runs have no spin, and each state was tested for a magnet from one start in rev-vdW-DF2. Against rev-vdW-DF2's, lengths are +1.0% in RPBE, +1.1% in BEEF-vdW, -0.4% in r²SCAN+rVV10. A depth is measured from the surface that a ball of radius 4 Å traces as it rolls over the film's nuclei. An atom is on the face where that is negative, shallow down to 2.15 Å, and deep from there to 4.3 Å.", "search": "PET-MAD relaxed 93 starts of the atom, on the face and under it, and found 3 minima that leave the other atoms on their sites. DFT relaxed the lowest few of each zone, and also started in up to three shallow holes where PET-MAD has no minimum. A zone's state is the lowest that ended there. Any structure in which whole planes of the film had slid was set aside, even if lower, since these values are for the unfaulted film. PET-MAD then tried 0 bands between near minima, and 0 pushes of the atom. A top is the highest saddle that DFT converged on the lowest route that was found between two states, and was followed down on both sides. A route may begin at any site on the face whose depth is less than −0.8 Å, since moves along the face are taken to be easier. A lower state or route may exist, and a hop this near the face needn't have the bulk's barrier. Last, as a test, each buried state with a film atom over 0.6 Å off its clean site was shaken at random, by about 0.08 Å an atom, and relaxed again. One such shake can miss an unstable state.", "known_errors": ["Our check against measurements, mostly quoted ones, had only lone atoms in pure metals, with no halogen and only two on a lattice site. It added the interstitials' zero-point energies. For the deepest H's energy against the enthalpy of solution in the bulk, in 14 cases (H), rev-vdW-DF2 was off by a mean 0.11 eV (24% of their mean size), and by 21% in the changes between them, which met our mark. The first figure is 42% in RPBE, 52% in BEEF-vdW and 23% in r²SCAN+rVV10. For the face's state against the deepest, beside the enthalpy of segregation, in 15 cases (C, S, Si and H), rev-vdW-DF2 was off by a mean 0.29 eV (23% of their mean size), and by 56% in the changes between them, which missed our mark. The first figure is 25% in RPBE, 25% in BEEF-vdW and 30% in r²SCAN+rVV10. Those on a lattice site were off by 0.70 eV (50%) and 0.75 eV (79%), against measurements that we had marked beforehand as weak.", "For the barriers against measured ones, most of which are of diffusion in the bulk and were set beside the inner hop's, in 15 cases (C, H, N and O), rev-vdW-DF2 was off by a mean 0.24 eV (18% of their mean size), and by 34% in the changes between them, which missed our mark. The first figure is 17% in RPBE, 19% in BEEF-vdW and 19% in r²SCAN+rVV10.", "In random samples, the differences between a case's states and tops moved by a mean 0.01 eV (1% of their mean size) and at most 0.10 eV, in 174 cases, with two more k-points each way in rev-vdW-DF2. Lone atoms' formation energies then moved by a mean 0.01 eV (1% of their mean size) and at most 0.14 eV, in 171 cases. The Bader charges' grid wasn't tested.", "Our DFT code, a second code with its own datasets, differed on the energies between states and tops by a mean 0.02 eV (1% of their mean size) and at most 0.14 eV, in 122 cases, and in r²SCAN+rVV10 by a mean 0.02 eV (1% of their mean size) and at most 0.15 eV, in 122 cases. It didn't repeat the formation energies.", "On lattice sites, a larger slab moved those differences in rev-vdW-DF2 by a mean 0.11 eV (13% of their mean size) and at most 0.53 eV, in 18 cases, and the formation energies by a mean 0.09 eV (5% of their mean size) and at most 0.59 eV, in 20 cases.", "Between the atoms, a larger slab moved those differences in rev-vdW-DF2 by a mean 0.08 eV (4% of their mean size) and at most 0.37 eV, in 9 cases, and the formation energies by a mean 0.05 eV (4% of their mean size) and at most 0.20 eV, in 9 cases.", "With three times the starts, on the same potential, 1 of 119 states and 1 of 15 tops were new or over 0.05 eV lower."], "barriers": {"from the face to the shallow state": "None is given, as the shallow state fell when shaken."}, "doubts": ["Some of these results are doubtful; see the notes after them."], "notes_on_the_results": {"doubts": ["The shallow state isn't the lowest that was found. A structure with one of the film's atoms moved by over 1.5 Å lies 0.68 eV lower, in rev-vdW-DF2 on the structures' mesh, and such structures weren't sought for themselves."]}, "run_times": ["rev-vdW-DF2 single points on a crystal at several volumes in VASP (1 atoms): 353 s on 16 vCPUs (Intel Xeon).", "RPBE single points on a crystal at several volumes in VASP (1 atoms): 21 s on 16 vCPUs (AMD EPYC).", "BEEF-vdW single points on a crystal at several volumes in VASP (1 atoms): 467 s on 16 vCPUs (AMD EPYC).", "r²SCAN+rVV10 single points on a crystal at several volumes in VASP (1 atoms): 132 s on 16 vCPUs (AMD EPYC).", "a search with the learned potential PET-MAD, 4 runs (42 to 43 atoms): 22 to 306 s each on 16 vCPUs (AMD EPYC).", "rev-vdW-DF2 relaxation of a slab in VASP, with the learned potential PET-MAD choosing the steps, 10 runs (42 to 43 atoms): 344 to 2,291 s each on 16 vCPUs (AMD EPYC, Intel Xeon).", "rev-vdW-DF2 single point on a slab in VASP, with Bader's charges by critic2, 3 runs (42 to 43 atoms): 383 to 1,014 s each on 16 vCPUs (AMD EPYC, Intel Xeon).", "RPBE, BEEF-vdW and r²SCAN+rVV10 single points on a slab in VASP, 3 runs (42 to 43 atoms): 2,593 to 3,182 s each on 16 vCPUs (AMD EPYC).", "rev-vdW-DF2 test for spin in VASP (42 atoms): 726 s on 16 vCPUs (Intel Xeon).", "rev-vdW-DF2 test for spin, force constants of a guest, and single point without it in VASP, 2 runs (43 atoms): 1,629 to 1,781 s each on 16 vCPUs (AMD EPYC).", "rev-vdW-DF2 band between two minima in VASP, with the learned potential PET-MAD choosing the steps (43 atoms): 4,147 s on 32 vCPUs (AMD EPYC).", "rev-vdW-DF2 relaxation of a molecule, and its single points in four functionals, in VASP, 2 runs (2 atoms): 132 to 278 s each on 16 vCPUs (AMD EPYC, Intel Xeon)."]}